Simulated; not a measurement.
{"formula": "Y2Sc", "space_group": "Cm", "property": "magnetic moments under pressure", "method": {"name": "r²SCAN, from cells of slightly less and more volume with the shape and atoms relaxed, at 0 K", "program": "dft", "known_error": "In our tests of r²SCAN on three strongly magnetic metals, the net moment's fall with pressure was within 12% of the measured one in two of them, but three times too small in YFe₂, and in 29 crystals whose d ln m/d ln V was 1 or more, another meta-GGA found no magnetic order in half, and typically differed by a factor of two in the rest."}, "notes": ["The remaining notes are on the crystal's structure and ground state.", "r²SCAN can give a metal moments that are too large, or that the real one lacks, and can choose the wrong order."], "caution": "The crystal's structure or ground state is in some doubt; see the notes after the results.", "structure": {"cell": {"a": 12.925, "b": 3.537, "c": 8.35, "beta": 104.79}, "sites": [["Y", "2a", 0, 0, 0], ["Y", "2a", 0.0517, 0, 0.6049], ["Y", "2a", 0.3276, 0, 0.6683], ["Y", "2a", 0.669, 0, 0.3257], ["Sc", "2a", 0.3862, 0, 0.2703], ["Sc", "2a", 0.7246, 0, 0.9495]], "relaxed_in": "r²SCAN", "starting_structure": "a calculated one from the Alexandria database"}, "values": {"log_moment_slope_with_log_volume": 0.41, "hydrostatic_bulk_modulus_GPa": 44.2}, "ground_state": {"method": "r²SCAN", "program": "dft", "energy_above_hull_meV_per_atom": 45, "magnetic_order": "ferromagnetic", "kind_of_order_is_decided_in_this_method": false}, "notes_on_the_results": {"notes": ["With 2% less and more volume (steps of 0.02 in ln V), and the shape and atoms relaxed, in the same magnetic order, the pressure changes by +0.91 and −0.86 GPa, which is a bulk modulus of 44.2 GPa. Each 1% of volume changes a by 0.35%, b by 0.33% and c by 0.33%, and the angles too.", "The integral of the spin density's size, which is 0.71 μB per atom, changes by −0.92% when squeezed and by +0.73% when stretched, so d ln m/d ln V is 0.41. The net moment changes by −0.019 and +0.015 μB per formula unit.", "The remaining notes are on the crystal's structure and ground state.", "Another structure of this formula, one from Alexandria in space group C2/m, lies 12 meV per atom below the crystal.", "The magnetic order is undecided, since the lowest states are too close to rank with confidence."]}, "run_times": {"this_property": ["r²SCAN relaxation in a fixed cell, 7 runs (6 atoms, 480 k-points, spin-polarised): from 64 s (1 step) to 2.1 min (3 steps) on 16 vCPUs (Intel Xeon), summing to 11 min."]}}